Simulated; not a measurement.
{"series": "Wet etching of Ga(OH)₂(H₂O)–PH₂, with 4 further water molecules", "what_changes": "the etchant", "about": "These values are gathered from the members' own records, and the series may have further members that aren't given here. A pair of members is compared in the methods that have both. The methods disagree on it if two put it in opposite orders, each by more than any stated margin, and it's otherwise too close to tell if one is within that margin. Signs are counted likewise. A percentage is null where the mean size is within the margin. Agreement between methods doesn't show that they're right.", "quantities": [{"quantity": "the free-energy barrier at 25 °C, in kJ/mol, as the largest rise from the separate reactants, their complex or an intermediate", "methods_and_checks": ["Each cluster is a free molecule, whose name gives the bond that breaks after a dash, or as atoms 1 and 2 of its SMILES, and one step's rate isn't a film's etch rate. The functionals' values are def2-TZVPD single points by PySCF 2.15.1, in SMD water unless another continuum is named, on B3LYP-D4's structures, which a learned potential proposed, and with B3LYP-D4's vibrations. Any CCSD(T) is Psi4 1.11's DLPNO, with MP2's correction to the basis limit and ωB97M-V's solvation. The separate reactants are the cluster alone, and the etchant with its waters, each at 1 mol/L but for water, which is pure. Every method's barrier is along the path whose top is the lowest found by ωB97M-V, though it may start from a minimum beside that path, and every method's highest free energy is on that same path, which needn't be the lowest by the other methods. These calculations missed their check against measurements. ωB97M-V's barriers are 13 kJ/mol (17%) off on average for molecules in water, and order 49 of 53 clearly different pairs rightly, but its differences are about as far off as the measured ones are large. Against films' etch rates it's 27 kJ/mol (30%) off for Si, Ge and their compounds, and 44 (54%) too low for metals' oxides. It orders only 24 of 35 clear pairs of films rightly, and wrongly makes nitride faster than silica in dilute HF, and Ge slower than Si in H₂O₂.", "A metal starts with at most four neighbours here, fewer than it has in many solids, and so may react far more easily than its film. Its levels include its uptake of water, which is taken to be fast, so they aren't like for like with a nonmetal's. It can take up only the case's own few waters, which it shares with any second metal, so it may still have too few.", {"for": ["OH⁻", "H₃O⁺ (hydrolysis)"], "about": "Water's own path also runs in such a bath, so a barrier above water's doesn't mean that this etchant slows the step."}, {"for": ["H₂O₂, as an oxidant"], "about": "In our oxidations by peroxides, ωB97M-V is on average 14 kJ/mol (about 12% of the barrier) above CCSD(T) at 100 highest saddles whose O–O is over 1.7 Å, by up to 49, but on average level with it at 292 shorter ones. So a barrier with a long O–O is probably too high, and its choice between two mechanisms with unlike O–O lengths is unreliable."}, {"for": ["H₂O₂, as an oxidant"], "about": "The products' complex is the lowest oxidised form that was found, which may lie further steps beyond the last saddle."}], "members": [{"member": "water", "note": "Hydrolysis.", "ωB97M-V": 74.8, "PBE0-D3(BJ)": 63.0, "r²SCAN-D4": 59.1, "LC-ωPBE-D3(BJ)": 60.3, "ωB97M-V in C-PCM": 77.8}, {"member": "OH⁻", "note": "Hydrolysis. Its record lists a doubt.", "ωB97M-V": 91.2, "PBE0-D3(BJ)": 91.7, "r²SCAN-D4": 90.9, "LC-ωPBE-D3(BJ)": 92.4, "ωB97M-V in C-PCM": 94.4}, {"member": "H₃O⁺ (hydrolysis)", "note": "Hydrolysis.", "ωB97M-V": 70.5, "PBE0-D3(BJ)": 57.0, "r²SCAN-D4": 54.1, "LC-ωPBE-D3(BJ)": 54.5, "ωB97M-V in C-PCM": 67.7}, {"member": "HF", "note": "Binding first.", "ωB97M-V": 73.3, "r²SCAN-D4": 63.3, "LC-ωPBE-D3(BJ)": 56.8, "ωB97M-V in C-PCM": 80.2}, {"member": "H₃PO₄", "note": "Binding first.", "ωB97M-V": 66.0, "PBE0-D3(BJ)": 62.3, "r²SCAN-D4": 52.0, "LC-ωPBE-D3(BJ)": 55.7, "ωB97M-V in C-PCM": 69.8}, {"member": "H₂O₂, as an oxidant", "note": "Oxidation in several steps.", "ωB97M-V": 101.2, "PBE0-D3(BJ)": 96.4, "r²SCAN-D4": 59.3, "LC-ωPBE-D3(BJ)": 119.5, "ωB97M-V in C-PCM": 109.7}]}, {"quantity": "the path's highest free energy above the separate reactants at 25 °C, in kJ/mol", "methods_and_checks": ["Each cluster is a free molecule, whose name gives the bond that breaks after a dash, or as atoms 1 and 2 of its SMILES, and one step's rate isn't a film's etch rate. The functionals' values are def2-TZVPD single points by PySCF 2.15.1, in SMD water unless another continuum is named, on B3LYP-D4's structures, which a learned potential proposed, and with B3LYP-D4's vibrations. Any CCSD(T) is Psi4 1.11's DLPNO, with MP2's correction to the basis limit and ωB97M-V's solvation. The separate reactants are the cluster alone, and the etchant with its waters, each at 1 mol/L but for water, which is pure. Every method's barrier is along the path whose top is the lowest found by ωB97M-V, though it may start from a minimum beside that path, and every method's highest free energy is on that same path, which needn't be the lowest by the other methods. These calculations missed their check against measurements. ωB97M-V's barriers are 13 kJ/mol (17%) off on average for molecules in water, and order 49 of 53 clearly different pairs rightly, but its differences are about as far off as the measured ones are large. Against films' etch rates it's 27 kJ/mol (30%) off for Si, Ge and their compounds, and 44 (54%) too low for metals' oxides. It orders only 24 of 35 clear pairs of films rightly, and wrongly makes nitride faster than silica in dilute HF, and Ge slower than Si in H₂O₂.", "A metal starts with at most four neighbours here, fewer than it has in many solids, and so may react far more easily than its film. Its levels include its uptake of water, which is taken to be fast, so they aren't like for like with a nonmetal's. It can take up only the case's own few waters, which it shares with any second metal, so it may still have too few.", {"for": ["OH⁻", "H₃O⁺ (hydrolysis)"], "about": "Water's own path also runs in such a bath, so a barrier above water's doesn't mean that this etchant slows the step."}, {"for": ["H₂O₂, as an oxidant"], "about": "In our oxidations by peroxides, ωB97M-V is on average 14 kJ/mol (about 12% of the barrier) above CCSD(T) at 100 highest saddles whose O–O is over 1.7 Å, by up to 49, but on average level with it at 292 shorter ones. So a barrier with a long O–O is probably too high, and its choice between two mechanisms with unlike O–O lengths is unreliable."}, {"for": ["H₂O₂, as an oxidant"], "about": "The products' complex is the lowest oxidised form that was found, which may lie further steps beyond the last saddle."}], "members": [{"member": "water", "ωB97M-V": 65.6, "PBE0-D3(BJ)": 43.9, "r²SCAN-D4": 36.5, "LC-ωPBE-D3(BJ)": 49.8, "ωB97M-V in C-PCM": 59.3}, {"member": "OH⁻", "ωB97M-V": 42.3, "PBE0-D3(BJ)": 38.3, "r²SCAN-D4": 35.3, "LC-ωPBE-D3(BJ)": 48.3, "ωB97M-V in C-PCM": 22.6}, {"member": "H₃O⁺ (hydrolysis)", "ωB97M-V": 47.0, "PBE0-D3(BJ)": 27.9, "r²SCAN-D4": 24.9, "LC-ωPBE-D3(BJ)": 34.5, "ωB97M-V in C-PCM": 37.0}, {"member": "HF", "ωB97M-V": 42.3, "r²SCAN-D4": 24.3, "LC-ωPBE-D3(BJ)": 28.3, "ωB97M-V in C-PCM": 40.9}, {"member": "H₃PO₄", "ωB97M-V": 30.8, "PBE0-D3(BJ)": 16.4, "r²SCAN-D4": 6.6, "LC-ωPBE-D3(BJ)": 18.2, "ωB97M-V in C-PCM": 25.9}, {"member": "H₂O₂, as an oxidant", "ωB97M-V": 95.1, "PBE0-D3(BJ)": 79.0, "r²SCAN-D4": 39.4, "LC-ωPBE-D3(BJ)": 111.4, "ωB97M-V in C-PCM": 92.9}]}, {"quantity": "the free energy of the whole reaction with the neutral reagent, between separate molecules with no explicit water at 25 °C, in kJ/mol", "methods_and_checks": ["Each cluster is a free molecule, whose name gives the bond that breaks after a dash, or as atoms 1 and 2 of its SMILES, and one step's rate isn't a film's etch rate. The functionals' values are def2-TZVPD single points by PySCF 2.15.1, in SMD water unless another continuum is named, on B3LYP-D4's structures, which a learned potential proposed, and with B3LYP-D4's vibrations. Any CCSD(T) is Psi4 1.11's DLPNO, with MP2's correction to the basis limit and ωB97M-V's solvation. The separate reactants are the cluster alone, and the etchant with its waters, each at 1 mol/L but for water, which is pure.", "Against eight measured equilibria, ωB97M-V's net reactions are 28 kJ/mol (109%) too favourable for the four in which HF replaces a borate's OH, and 6 (47%) off on average for the rest.", {"for": ["HF"], "about": "Against the NBS tables (Wagman et al., J. Phys. Chem. Ref. Data 11, Suppl. 2, 1982), ωB97M-V in SMD hydrates a lone HF 14 kJ/mol (43%) too weakly, and a water 4 kJ/mol (16%) too strongly, which by itself makes the side with HF too high."}], "members": [{"member": "water", "ωB97M-V": -19.5, "PBE0-D3(BJ)": -9.1, "r²SCAN-D4": -17.5, "LC-ωPBE-D3(BJ)": -17.4, "CCSD(T)": -17.9, "ωB97M-V in C-PCM": -21.0}, {"member": "HF", "ωB97M-V": -60.4, "PBE0-D3(BJ)": -49.2, "r²SCAN-D4": -60.1, "LC-ωPBE-D3(BJ)": -59.2, "CCSD(T)": -55.8, "ωB97M-V in C-PCM": -59.9}, {"member": "H₃PO₄", "ωB97M-V": -54.9, "PBE0-D3(BJ)": -47.9, "r²SCAN-D4": -54.7, "LC-ωPBE-D3(BJ)": -55.5, "CCSD(T)": -52.4, "ωB97M-V in C-PCM": -61.3}, {"member": "H₂O₂, as an oxidant", "ωB97M-V": -337.3, "PBE0-D3(BJ)": -322.6, "r²SCAN-D4": -328.5, "LC-ωPBE-D3(BJ)": -336.5, "CCSD(T)": -344.1, "ωB97M-V in C-PCM": -336.1}], "agreement": {"margin": 4.0, "all methods": {"on_each_member's_sign": {"agree": 4, "disagree": 0}, "on_each_pair's_order": {"agree": 5, "disagree": 0, "too_close_to_tell": 1}}, "PBE0-D3(BJ) against ωB97M-V": {"on_each_member's_sign": {"agree": 4, "disagree": 0}, "on_each_pair's_order": {"agree": 5, "disagree": 0, "too_close_to_tell": 1}, "mean_difference": 10.8, "mean_absolute_difference_as_percent_of_the_mean_size": 9.2, "mean_absolute_difference_in_changes_between_members_as_percent_of_their_mean_size": 2.5}, "r²SCAN-D4 against ωB97M-V": {"on_each_member's_sign": {"agree": 4, "disagree": 0}, "on_each_pair's_order": {"agree": 6, "disagree": 0}, "mean_difference": 2.83, "mean_absolute_difference_as_percent_of_the_mean_size": 2.4, "mean_absolute_difference_in_changes_between_members_as_percent_of_their_mean_size": 2.9}, "LC-ωPBE-D3(BJ) against ωB97M-V": {"on_each_member's_sign": {"agree": 4, "disagree": 0}, "on_each_pair's_order": {"agree": 5, "disagree": 0, "too_close_to_tell": 1}, "mean_difference": 0.875, "mean_absolute_difference_as_percent_of_the_mean_size": 1.0, "mean_absolute_difference_in_changes_between_members_as_percent_of_their_mean_size": 0.9}, "CCSD(T) against ωB97M-V": {"on_each_member's_sign": {"agree": 4, "disagree": 0}, "on_each_pair's_order": {"agree": 5, "disagree": 0, "too_close_to_tell": 1}, "mean_difference": 0.475, "mean_absolute_difference_as_percent_of_the_mean_size": 3.3, "mean_absolute_difference_in_changes_between_members_as_percent_of_their_mean_size": 3.7}, "ωB97M-V in C-PCM against ωB97M-V": {"on_each_member's_sign": {"agree": 4, "disagree": 0}, "on_each_pair's_order": {"agree": 5, "disagree": 0, "too_close_to_tell": 1}, "mean_difference": -1.55, "mean_absolute_difference_as_percent_of_the_mean_size": 2.0, "mean_absolute_difference_in_changes_between_members_as_percent_of_their_mean_size": 2.6}}}]}